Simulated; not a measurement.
{"series": "Capture at the levels of Bi_Si–Te_Si in silicon", "what_changes": "the charge", "about": "These values are gathered from the members' own records, and the series may have further members that aren't given here. A pair of members is compared in the methods that have both. The methods disagree on it if two put it in opposite orders, each by more than any stated margin, and it's otherwise too close to tell if one is within that margin. Signs are counted likewise. A percentage is null where the mean size is within the margin. Agreement between methods doesn't show that they're right.", "quantities": [{"quantity": "the level above the valence band, in eV", "methods_and_checks": ["DFT, in supercells of 120 to 224 sites, with the screened hybrid HSE06, r²SCAN with 1/ε∞ of exact exchange (DD-r²SCAN), the middle-range hybrid HISS and plain r²SCAN. Each has its own band edges and its own curves, along the line between the two charges' minima. A small v is a vacancy. HSE06's levels passed their lab check, missing 55 measured ones, mostly in Si, Ge and GaN, by 0.13 eV on average (10% of the gap), while HISS's and r²SCAN's failed it. HSE06's differences within a host missed by 0.14 eV, nearly their own mean size, its only three in oxides were about 0.4 eV too shallow, and no gate oxide or silicon nitride was checked."], "members": [{"member": "(+3/+2)", "note": "+2 is never the stable charge. Its own record has further notes. It's outside the gap in r²SCAN.", "HSE06": 0.15, "DD-r²SCAN": 0.09, "HISS": 0.31, "r²SCAN": -0.1}, {"member": "(+2/+1)", "note": "+2 is never the stable charge. Its own record has further notes. In Bi_Si–Te_Si(+1), Te has left its site. It's outside the gap in r²SCAN.", "HSE06": 0.05, "DD-r²SCAN": 0.09, "HISS": 0.28}, {"member": "(+1/0)", "note": "Its own record has further notes. In Bi_Si–Te_Si(+1), Te has left its site. In Bi_Si–Te_Si(0), Te has left its site.", "HSE06": 1.06, "DD-r²SCAN": 0.99, "HISS": 1.34, "r²SCAN": 0.7}]}, {"quantity": "the mean of the two charges' relaxation energies, in eV", "methods_and_checks": ["DFT, in supercells of 120 to 224 sites, with the screened hybrid HSE06, r²SCAN with 1/ε∞ of exact exchange (DD-r²SCAN), the middle-range hybrid HISS and plain r²SCAN. Each has its own band edges and its own curves, along the line between the two charges' minima. A small v is a vacancy. These missed their lab check: 20 in HSE06, mostly in GaN, were too large by 0.17 eV on average (53% of their mean), as an offset and not a factor, though changes within a host were good to 28%."], "members": [{"member": "(+3/+2)", "note": "+2 is never the stable charge. Its own record has further notes.", "HSE06": 0.17, "DD-r²SCAN": 0.17, "HISS": 0.2, "r²SCAN": 0.14}, {"member": "(+2/+1)", "note": "+2 is never the stable charge. Its own record has further notes. In Bi_Si–Te_Si(+1), Te has left its site. r²SCAN's rests on an extended curve.", "HSE06": 0.44, "DD-r²SCAN": 0.42, "HISS": 0.5, "r²SCAN": 0.36}, {"member": "(+1/0)", "note": "Its own record has further notes. In Bi_Si–Te_Si(+1), Te has left its site. In Bi_Si–Te_Si(0), Te has left its site.", "HSE06": 0.03, "DD-r²SCAN": 0.04, "HISS": 0.03, "r²SCAN": 0.03}], "agreement": {"margin": 0.03, "all methods": {"on_each_member's_sign": {"disagree": 0}, "on_each_pair's_order": {"agree": 3, "disagree": 0}}, "DD-r²SCAN against HSE06": {"on_each_member's_sign": {"disagree": 0}, "on_each_pair's_order": {"agree": 3, "disagree": 0}, "mean_difference": -0.00333, "mean_absolute_difference_as_percent_of_the_mean_size": 4.7, "mean_absolute_difference_in_changes_between_members_as_percent_of_their_mean_size": 7.3}, "HISS against HSE06": {"on_each_member's_sign": {"disagree": 0}, "on_each_pair's_order": {"agree": 3, "disagree": 0}, "mean_difference": 0.03, "mean_absolute_difference_as_percent_of_the_mean_size": 14.1, "mean_absolute_difference_in_changes_between_members_as_percent_of_their_mean_size": 14.6}, "r²SCAN against HSE06": {"on_each_member's_sign": {"disagree": 0}, "on_each_pair's_order": {"agree": 3, "disagree": 0}, "mean_difference": -0.0367, "mean_absolute_difference_as_percent_of_the_mean_size": 17.2, "mean_absolute_difference_in_changes_between_members_as_percent_of_their_mean_size": 19.5}}}, {"quantity": "the classical barrier to capturing a hole, in eV, where the level is in the gap and the curves give one under 2.5", "methods_and_checks": ["DFT, in supercells of 120 to 224 sites, with the screened hybrid HSE06, r²SCAN with 1/ε∞ of exact exchange (DD-r²SCAN), the middle-range hybrid HISS and plain r²SCAN. Each has its own band edges and its own curves, along the line between the two charges' minima. A small v is a vacancy. These missed their lab check: half of 16 in HSE06 were 0.12 to 2.3 eV where the measured activation energy is under 0.09, so a high one doesn't show that the real capture is slow."], "members": [{"member": "(+3/+2)", "note": "+2 is never the stable charge. Its own record has further notes.", "HSE06": 0.0, "DD-r²SCAN": 0.01, "HISS": 0.0}, {"member": "(+2/+1)", "note": "+2 is never the stable charge. Its own record has further notes. In Bi_Si–Te_Si(+1), Te has left its site.", "DD-r²SCAN": 0.08, "HISS": 0.03}, {"member": "(+1/0)", "note": "Its own record has further notes. In Bi_Si–Te_Si(+1), Te has left its site. In Bi_Si–Te_Si(0), Te has left its site. HSE06's is over 2.5."}]}]}